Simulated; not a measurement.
{"step": "BH2OC(CH3)(CHC(CH3)(O))* → BHOC(CH3)(CHC(CH3)(O))* + H*", "face": "Mo(321)", "about": "Part of a network of reactions for the thermal atomic layer deposition of Mo on itself. The slab was cut from the crystal at rev-vdW-DF2's lattice (a = 3.149 Å), and is 8.2 Å thick, with its lowest 45% of atoms held. It has narrow (110) terraces, between close-packed steps. In rev-vdW-DF2's tests of this slab with Cl, CO and an adatom, a finer k-mesh than the energies' moved an energy of adsorption by up to 0.02 eV (0.9%), a wider cell (where the site was the same) by 0.010 eV (0.5%), and more held layers by 0.007 eV (0.4%), where the percentages are of those energies' mean size.", "method": "Plane-wave PAW DFT in our DFT code. rev-vdW-DF2 made the structures and vibrations, from starts that learned potentials proposed, and r²SCAN+rVV10, optB88-vdW and RPBE are single points on those structures. optB88-vdW is close kin to rev-vdW-DF2, so their agreement shows little, and RPBE has no dispersion, so it binds large fragments too weakly. A star marks what is adsorbed. Each fragment is alone in its cell on a clean face, where a film that grows is crowded and rough. Energies are electronic, with no zero-point energy unless they say so. The slab is Mo66, with its lowest 30 atoms held, in a cell of 1.11 nm² by 25 Å, with a dipole correction. Its k-mesh is 2×2 shifted for structures and 3×3 for energies, which are extrapolated from a Gaussian smearing of 0.2 eV. Each energy had a search for lower electronic states. rev-vdW-DF2's also tested for a magnet, and the other methods have spin only where it found one. Wavenumbers are with the slab held still, so by the reduced mass the stretch of a bond to one of its atoms is too low, by up to about half where that atom is much the lighter. Reactants and products are each at their lowest found, and apart, from runs that aren't among those timed here. Free molecules and solids were relaxed in rev-vdW-DF2 too, in cells and meshes of their own, and each method has one cutoff for them and the slab. Atoms count as bonded within 1.22 times the sum of their covalent radii plus 0.1 Å, and hollows of different stacking aren't told apart.", "search": "The learned potential PET-MAD began 18 scans and 40 guesses with the bonds half made, and refined the lowest, which it also tried at 24 other places. Another learned potential climbed from 32 copies of the lowest tops. DFT tried 2 of the lowest paths, and a lower one may exist. Moves between sites and conformers are taken to be faster than the step. One calculator jumped between all these structures, which is the likely cause of any warning on its trajectory's energy.", "known_errors": ["Against 15 barriers of small molecules on Ru, Rh, Ir and NiAl, derived from measurements (three are those of functionals that match molecular beams, one of them RPBE), the mean absolute error was 0.41 eV (46% of the mean size) in rev-vdW-DF2, 0.50 (55%) in r²SCAN+rVV10, 0.35 (39%) in optB88-vdW and 0.16 (18%) in RPBE. On average rev-vdW-DF2 put the 7 from the gas 0.56 eV (77%) too low, the 5 splittings on the surface 0.29 eV (31%) too low and the 3 recombinations 0.28 eV (22%) too high. In rev-vdW-DF2, 29 differences between them of over 0.2 eV (0.87 on average) were 58% off, and 86% had the right sign. So rev-vdW-DF2 missed our pass mark (0.2 eV and 25%, with differences under 50% off and 85% right in sign). RPBE met it. Trends between faces are barely tested. No measured case had a halogen, a precursor or a large ligand, or was on Mo or a silicide.", "A random 162 steps were searched again on PET-MAD alone, about three times as hard and from another seed. In rev-vdW-DF2 its top was over 0.1 eV lower (about 14% of a typical barrier) in 24, and that much higher in 11. Only 10 of the lower ones were converged saddles that lead to the products, and those were at most 0.5 eV lower.", "As a test of the program alone, VASP made r²SCAN+rVV10 single points on the same structures for 1099 steps of smaller fragments without spin. Its barriers differed from our DFT code's by a mean 0.004 eV (0.6% of their mean size), and by at most 0.03."], "outcome": "The top is a saddle that was converged on DFT's forces, with a negative curvature along its mode. DFT relaxations from its two sides gave the structures before and after it. Those could stop at 0.05 eV/Å, so either may be a shelf and no true minimum.", "top_above_the_reactants_eV": {"rev-vdW-DF2": 0.2, "r²SCAN+rVV10": 0.21, "optB88-vdW": 0.2, "RPBE": 0.34, "range": "0.14 eV, 59% of their mean size (0.01 eV without RPBE)"}, "top_above_the_free_molecule_eV": {"rev-vdW-DF2": -3.35, "r²SCAN+rVV10": -3.83, "optB88-vdW": -3.15, "RPBE": -1.49, "range": "2.34 eV, 79% of their mean size (0.68 eV without RPBE)", "signs": "agree"}, "reaction_energy_eV": {"rev-vdW-DF2": -0.59, "r²SCAN+rVV10": -0.67, "optB88-vdW": -0.61, "RPBE": -0.68, "range": "0.09 eV, 14% of their mean size (0.08 eV without RPBE)", "signs": "agree"}, "rates": {"about": "By transition-state theory, at kT/h over the highest in free energy of the top and the two sides, with no tunnelling, diffusion or count of equivalent paths. Where two fragments meet, a constant is per site, and is to be multiplied by both coverages. The adsorbate's atoms vibrate harmonically on a rigid slab, with imaginary modes and those under 50 cm⁻¹ raised to that, which understates the entropy of what is loosely bound.", "°C": [200, 300, 400], "forward": {"rev-vdW-DF2_zero_point_change_to_the_top_eV": -0.08, "rev-vdW-DF2_prefactor_over_the_top_at_300_°C_per_s": "7.8e+12", "log10_rate_constant_per_s": {"rev-vdW-DF2": [11.5, 11.8, 12.0], "r²SCAN+rVV10": [11.4, 11.7, 12.0], "optB88-vdW": [11.5, 11.8, 12.0], "RPBE": [10.0, 10.6, 11.0], "range": [1.5, 1.2, 1.0], "range_without_RPBE": [0.1, 0.1, 0.0]}}, "backward": {"rev-vdW-DF2_zero_point_change_to_the_top_eV": -0.04, "rev-vdW-DF2_prefactor_over_the_top_at_300_°C_per_s": "4.3e+12", "log10_rate_constant_per_s": {"rev-vdW-DF2": [4.6, 6.0, 7.0], "r²SCAN+rVV10": [3.6, 5.2, 6.4], "optB88-vdW": [4.4, 5.8, 6.9], "RPBE": [2.2, 4.0, 5.3], "range": [2.4, 2.0, 1.7], "range_without_RPBE": [1.0, 0.8, 0.6]}}, "from_the_gas": {"about": "Of an ideal gas that is trapped at every collision, and then either leaves or takes this step, on 15 sites a nm².", "collisions_per_site_and_s_at_10_Pa": [7600.0, 6900.0, 6400.0], "log10_chance_per_collision": {"rev-vdW-DF2": [0.0, 0.0, 0.0], "r²SCAN+rVV10": [0.0, 0.0, 0.0], "optB88-vdW": [0.0, 0.0, 0.0], "RPBE": [0.0, 0.0, 0.0], "range": [0.0, 0.0, 0.0], "range_without_RPBE": [0.0, 0.0, 0.0]}}}, "in_rev-vdW-DF2": {"apart": {"BH2OC(CH3)(CHC(CH3)(O))*": "B to 4 Mo; H to 2 Mo; H to 1 Mo; O to 1 Mo (×2); C to 2 Mo (×2); C to 1 Mo", "BHOC(CH3)(CHC(CH3)(O))*": "B to 4 Mo; H to 1 Mo; O to 1 Mo (×2); C to 2 Mo (×2); C to 1 Mo", "H*": "H to 2 Mo"}, "along_the_path": {"before": {"eV_against_the_top_on_the_structures_mesh": -0.1, "parting_B1–H2_Å": 1.35, "bonded": "B to 4 Mo; H to 1 Mo (×2); O to 1 Mo; C to 1 Mo (×3); O to 2 Mo"}, "top": {"eV_against_the_top_on_the_structures_mesh": 0.0, "parting_B1–H2_Å": 1.76, "bonded": "B to 4 Mo; H to 2 Mo; H to 1 Mo; O to 1 Mo; C to 1 Mo (×3); O to 2 Mo"}, "after": {"eV_against_the_top_on_the_structures_mesh": -0.13, "parting_B1–H2_Å": 2.4, "bonded": "B to 3 Mo; H to 3 Mo; H to 1 Mo; O to 1 Mo; C to 1 Mo (×3); O to 2 Mo"}}, "at_the_top": {"bonds_to_the_slab_Å": {"B1–Mo(s)": [2.26, 2.38, 2.56, 2.58], "H2–Mo(s)": [1.87, 2.1], "H3–Mo(s)": [1.88], "O4–Mo(s)": [2.25], "C5–Mo(s)": [2.3], "C10–Mo(s)": [2.32], "C12–Mo(s)": [2.28], "O17–Mo(s)": [2.1, 2.24]}, "own_bonds_Å": {"B1–H3": 1.32, "B1–O4": 1.47, "O4–C5": 1.47, "C5–C6": 1.5, "C5–C10": 1.45, "C10–C12": 1.41, "C12–C13": 1.49, "C12–O17": 1.38}, "bader_charge_e": -1.8, "bader_charges_e": {"B1": 0.76, "O4": -1.28, "C5": 0.21, "C6": 0.03, "C10": -0.13, "C12": 0.41, "C13": 0.03, "O17": -1.11}, "work_function_eV": {"clean": 4.45, "with_it": 4.0}, "d_band_centre_of_the_bonded_atoms_when_clean_eV": -0.18, "largest_move_of_a_slab_atom_Å": 0.19, "wavenumbers_cm-1": "375i 79 122 130 157 182 202 224 245 297 322 343 355 397 410 445 472 479 505 550 560 631 741 809 851 888 908 972 995 1008 1037 1158 1220 1288 1331 1355 1356 1395 1406 1408 1421 1433 1462 1665 2845 2911 2918 2961 3023 3038 3040", "structure_Å": "B1 0.00 0.00 0.53; H2 -1.66 0.58 0.46; H3 0.70 0.99 1.06; O4 -0.35 -0.95 1.60; C5 0.58 -2.06 1.82; C6 1.92 -1.60 2.32; H7 2.39 -0.89 1.62; H8 2.59 -2.46 2.46; H9 1.80 -1.08 3.29; C10 -0.11 -3.20 2.39; H11 -1.13 -3.11 2.77; C12 0.46 -4.49 2.28; C13 -0.11 -5.72 2.89; H14 0.06 -6.60 2.24; H15 -1.19 -5.61 3.06; H16 0.37 -5.93 3.86; O17 1.72 -4.53 1.75; Mo(s) -1.52 0.79 -1.39; Mo(s) 0.48 -1.12 -1.50; Mo(s) 1.40 1.30 -0.67; Mo(s) -1.60 -1.93 0.01; Mo(s) -3.64 0.03 0.02; Mo(s) 0.40 -3.65 0.17; Mo(s) 2.42 -5.62 0.09"}}, "notes": ["No barrier was sought between the gas and its adsorbed state."], "run_times": ["a search for a fragment's poses with the learned potential PET-MAD (83 atoms): 550 s on 16 vCPUs (AMD EPYC).", "a search for a step's saddles with the learned potential PET-MAD (83 atoms): 470 s on 16 vCPUs (AMD EPYC).", "rev-vdW-DF2 search for a saddle and its ends in our DFT code, with the learned potential PET-MAD choosing the steps (83 atoms): 1,206 s on 16 vCPUs (Intel Xeon).", "rev-vdW-DF2 relaxation of a slab in our DFT code (66 atoms): 29 s on 16 vCPUs (AMD EPYC).", "rev-vdW-DF2 single point on a slab in our DFT code, with a search for lower electronic states, 3 runs (66 to 83 atoms): 16 to 385 s each on 16 vCPUs (AMD EPYC).", "r²SCAN+rVV10 single point on a slab in our DFT code, with a search for lower electronic states, 2 runs (66 to 83 atoms): 117 to 399 s each on 16 vCPUs (AMD EPYC, Intel Xeon).", "optB88-vdW single point on a slab in our DFT code, with a search for lower electronic states, 2 runs (66 to 83 atoms): 36 to 188 s each on 16 vCPUs (AMD EPYC, Intel Xeon).", "RPBE single point on a slab in our DFT code, with a search for lower electronic states, 2 runs (66 to 83 atoms): 34 to 127 s each on 16 vCPUs (AMD EPYC, Intel Xeon).", "searches for saddles and their ends with a learned potential, and not DFT (83 atoms): 16 s on one shared H100.", "rev-vdW-DF2 force constants of an adsorbate by finite differences in our DFT code, 3 runs (83 atoms): 596 to 1,605 s each on 16 vCPUs (AMD EPYC, Intel Xeon)."]}